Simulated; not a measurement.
{"formula": "LiIrF5", "space_group": "C2/c", "property": "band gap", "method": {"name": "HSE06, without phonons or spin–orbit coupling", "program": "The DFT code (and the DFT code for the ground state's spin–orbit coupling)", "known_error": "In our one test on a magnet of a 4d or 5d metal HSE06's gap was about 2 eV wider than the measured one, and in 44 magnetic insulators of 3d metals it missed by 0.7 eV on average."}, "notes": ["Whether the gap is direct is judged in the zone of the magnetic cell, which is twice as large as the crystal's primitive cell and folds its bands.", "Spin–orbit coupling, which is left out, may change this gap.", "An atomic sphere holds only a third to three quarters of a 4d or 5d ion's spin.", "The remaining notes are on the crystal's structure and ground state.", "The magnetic orders were compared without spin–orbit coupling, which is strong on Ir, and can change which is lowest.", "r²SCAN can choose the wrong magnetic order, or give one to a crystal that really has none."], "structure": {"cell": {"a": 8.262, "b": 6.572, "c": 7.43, "beta": 116.47}, "sites": [["Li", "4e", 0, 0.4688, 0.25], ["Ir", "4a", 0, 0, 0], ["F", "4e", 0, 0.8871, 0.25], ["F", "8f", 0.0354, 0.2809, 0.4574], ["F", "8f", 0.2449, 0.4556, 0.8582]], "relaxed_in": "r²SCAN", "starting_structure": "a calculated one from the Alexandria database"}, "values": {"band_gap_eV": 2.31, "gap_type": "direct", "least_direct_gap_eV": 2.31, "band_gap_with_spin_orbit_eV": null, "sizes_of_the_largest_moments_within_atomic_spheres_μB": {"Ir": 0.52}}, "ground_state": {"method": "r²SCAN", "program": "The DFT code, and the DFT code for spin–orbit coupling, in r²SCAN's locally collinear form", "energy_above_hull_meV_per_atom": 18, "band_gap_eV": 0.7, "band_gap_with_spin_orbit_eV": 0.74, "magnetic_order": "antiferromagnetic"}, "notes_on_the_results": {"notes": ["HSE06 with spin–orbit coupling isn't set up here for magnets. The change that the coupling makes in r²SCAN would leave a gap of 2.36 eV, but what it does to this partly filled shell there needn't hold in HSE06.", "The remaining notes are on the crystal's structure and ground state.", "Spin–orbit coupling takes the ground state's largest spin moment from 0.50 to 0.33 μB.", "The two runs' gaps are 0.77 eV with the coupling and 0.72 eV without it, and the gap that is given adds that change to the ground state's own. With the coupling, single spins ended up to 23° from their starting order and axis, so its changes include that.", "With spin–orbit coupling, Ir's spin density can point many ways within each atom, and r²SCAN has no unique form for that. The run with it takes the locally collinear form, which follows the spin's direction at each point. The gap and Ir's spin can depend strongly on that choice, and on the code. The projected form, which is the DFT code's default and takes only the spin along one axis, tends to give narrower gaps, and the multicollinear form wider ones. None is known to be the most accurate."]}, "run_times": {"this_property": ["HSE06 single point with band energies (28 atoms, 24 k-points, bands at 7 k-points, spin-polarised): 2.0 min on 16 vCPUs (Intel Xeon)."]}}